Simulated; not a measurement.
{"formula": "Y3BiO3", "space_group": "C2/m", "property": "point defect", "of": {"defect": "F on O's site", "site": ["O", "4i", 0.3108, 0, 0.5922]}, "method": {"name": "HSE06 supercell at one k-point, with the atoms held where r²SCAN left them after a search in PBEsol, and corrected for its size", "program": "VASP 6.6.1, with our DFT code for the band gap and the permittivities, and pydefect 0.10.1 for the correction"}, "notes": ["Only the nearest neighbours are listed, so longer bonds may be left out."], "caution": "Some of these results are doubtful; see the notes after them.", "structure": {"cell": {"a": 13.114, "b": 3.897, "c": 11.737, "beta": 118.43}, "sites": [["Y", "4i", 0.1221, 0, 0.4403], ["Y", "4i", 0.1291, 0, 0.9038], ["Y", "4i", 0.3459, 0, 0.795], ["Bi", "4i", 0.3815, 0, 0.3197], ["O", "4i", 0.0623, 0, 0.1911], ["O", "4i", 0.3108, 0, 0.5922], ["O", "4i", 0.3374, 0, 0.9857]], "relaxed_in": "r²SCAN", "starting_structure": "a guess, made by putting other elements into another crystal's structure, and relaxing or resizing it with learned potentials"}, "values": {"host_band_gap_eV": 0.71, "stable_charges": null, "transition_levels": [{"charges": "+1/-1", "above_valence_band_eV": null, "below_conduction_band_eV": null}]}, "ground_state": {"method": "r²SCAN", "program": "our DFT code", "energy_above_hull_meV_per_atom": 36, "magnetic_order": "none"}, "notes_on_the_results": {"notes": ["Charges from +1 to −1 were calculated, in a supercell of 70 atoms whose images lie 11.7 Å apart. There, at one mean-value k-point, away from Γ, VASP relaxed 13 defect structures with PBEsol, and then, with r²SCAN, the best at each charge that the defect held. A relaxation stops, often at its first step in the second functional, once it is predicted to gain under 4 meV more in the first or 8 meV in the second, and that gain is counted. One that runs out of steps may have up to 50 meV left. The size correction (after Kumagai and Oba) uses a static permittivity of 21 to 29 by axis. Of three sites it is on the one that is lowest at a charge of +1, by 0.11 and 0.24 eV in PBEsol. Its other charges were started only there, and on another site its levels may differ.", "VASP then ran HSE06 on two of the defect's structures and on the perfect cell, with the atoms held. Those are the states that were stable in r²SCAN or might become so, and the hybrid hasn't tested any other charge. The valence-band top is the perfect cell's highest level, moved by r²SCAN's step from its k-point to the true top, and the gap of 0.7 eV is HSE06's by our DFT code. These values leave out spin–orbit coupling, which hardly changes the ground state's gap.", "As the Fermi level rises through the gap, the defect's charge seems to go from +1 to −1. (+1/−1) isn't settled: at a charge of 0, not every starting structure settled in the search for a distortion that traps its hole. Whatever that state's energy, the charges +1 and −1 cross 0.28 eV above the valence-band top and 0.43 eV below the conduction-band bottom, so the acceptor level is at least that deep. The charge of +1 may not be stable at all, since the state at a charge of 0 may lie lower.", "Counting from the valence-band top, the study from r²SCAN's energies, in the same gap, has (+1/−1) unsettled at 0.22 eV.", "At a charge of +1, it has 4 Y at 2.31 to 2.42 Å and 2 O at 2.73 Å, where O had 4 Y at 2.20 to 2.26 Å and 2 O at 2.78 Å. At a charge of −1, it has 4 Y at 2.33 to 2.41 Å and 3 O at 2.72 to 2.76 Å, where O had 4 Y at 2.20 to 2.26 Å and 2 O at 2.78 Å.", "Not every starting structure settled in the search for a distortion that traps a hole at a charge of −1, so a lower state at a charge of 0 may have been missed.", "The remaining notes are on the crystal's structure and ground state.", "In r²SCAN, a gap as narrow as this crystal's is often half the real one, or less."], "on_the_method": {"known_error": "Twenty donors' levels were 0.13 eV from measured ones on average, but the eight deeper than 0.1 eV were 0.3 off and the worst 1.2."}}, "run_times": {"this_property": ["Our DFT code, r²SCAN single point (14 atoms, 36 k-points): 9 s on 4 vCPUs (AMD EPYC).", "Our DFT code, HSE06 single point with band energies, 2 runs (14 atoms, 81 k-points): 3.1 min (bands at 3 k-points) and 4.1 min (bands at 1 k-point) on 16 vCPUs (AMD EPYC).", "Our DFT code, r²SCAN single point with band energies (14 atoms, 100 k-points, bands at 4 k-points): 19 s on 4 vCPUs (AMD EPYC).", "Our DFT code, r²SCAN DFPT Γ-point phonons, permittivity and Born charges with their ground state (14 atoms, 108 k-points, 192-point k-mesh for the density and further k-points of its own for the field's response): 4.4 min on 16 vCPUs (AMD EPYC).", "pydefect, finite-size charge corrections, 14 runs: 2 to 3 s each on 4 vCPUs (AMD EPYC), summing to 33 s.", "Its runs, timed or not, include those on the perfect crystal, and the semilocal search for the defect's structures."]}}